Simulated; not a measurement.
{"material": "amorphous SiO₂ on InGaAs₂", "family": "amorphous insulators on silicon, germanium and other cubic channels", "design": {"channel": "InGaAs2", "host": "Si", "guest": null, "share": 0.4, "nitrogen": 0}, "what": "one periodic stack of amorphous SiO₂ and InGaAs₂(001), with two interfaces", "formula": "Ga24In24As40O118Si53", "method": "A stack is periodic, with two abrupt interfaces on InGaAs₂(001), and has no native oxide, interlayer, hydrogen or fixed charge. Both of the channel's faces end in Ga and In. The insulator has just enough extra anions to take the electrons of the faces' cut bonds. The channel is an unstrained, ordered cell of eight atoms, and not a random alloy. The insulator was melted and quenched between the faces by the learned potential PET-MAD, with every mass set to 25 u, under restraints that keep the channel whole, its back bonds free of anions, the anions apart and the film unpolarised. Then r²SCAN relaxed it for up to about eight steps at one k-point, with the channel's inner planes held, and lined up the two sides by the potentials at their atoms. The insulator's edges are medians over 6 cells of the glass alone, which PET-MAD quenched and r²SCAN relaxed. They are from PBE0 with 1/ε∞ of exact exchange, in one snapshot of PET-MAD's zero-point and 300 K vibrations. The channel's edges are HSE06's at r²SCAN's lattice, with the valence edge raised as spin–orbit coupling raises r²SCAN's. The code is our DFT code, but for the channel's lattice and spin–orbit shift and the glass's ε∞, which are VASP's.", "check_against_measurements": {"summary": "This method failed its check, against internal photoemission from one group on 12 channels and photoemission from seven groups on silicon. Between channels, a change in the insulator's conduction edge over the channel's valence edge was 0.68 eV off (root mean square), where 0.5 was allowed and predicting no change gives 0.70. A change of insulator was 0.69 eV off for electrons, against 0.64, and 0.87 for holes, against 0.92. Without silica, both were about twice as far off as predicting no change. Against internal photoemission, the conduction edges of insulators other than silica lay 0.5 eV too low on silicon, on average, and 0.5 eV too high on germanium. Barriers for holes were 0.7 eV too high on average, and Al₂O₃'s and HfO₂'s on silicon 0.9 to 2.3 eV too high. Nine of the alloy channels weren't compared, SiGe among them. The channel's gap, which the barrier for electrons subtracts, is unchecked, as are the density, the permittivity and the bonds.", "properties": {}}, "caveats": ["The potential feels no long-range field, and it sets where the ions near the interface end up, and so the interface's dipole. Melting eight pairs again in r²SCAN moved their mean barriers by up to 0.7 eV, and the standard errors leave that out.", "A stack has a gap if r²SCAN gives it over 0.3 eV at its one k-point. The others are averaged in, and the mean is unsound if they are the majority.", "By our own rule, a cell is partly crystallised if its cations' strongest Bragg peak is over half a perfect crystal's. Glassy ones have 0.15 to 0.4 of it, and some lie between.", "The hybrid's gaps of these glasses can miss those of real films by about 2 eV either way. Silica's is 9.9 eV against a measured 8.9 (Afanas'ev and Stesmans, 2000)."], "this_stack": {"electron_barrier_ev": 5.283, "hole_barrier_ev": 4.027, "r2scan_gap_at_one_k_point_ev": 0.908}, "mean_of_all_stacks": {"electron_barrier_ev": 4.735, "hole_barrier_ev": 4.574, "percent_with_a_gap": 90.0}, "partly_crystallised": false, "strongest_bragg_peak_of_the_cations": 0.237, "mean_atom_of_the_channel_faces": {"bonds_to_insulator_anions": 1.938, "bonds_to_insulator_cations": 0.062, "bonds_along_the_face": 0.0, "share_with_under_four_bonds": 0.125}, "largest_force_left_ev_angstrom": 0.121, "quench_ps": 13.8, "structure_from_learned_potential": {"lattice_angstrom": [[11.782, 0.0, 0.0], [0.0, 11.782, 0.0], [0.0, 0.0, 33.697]], "sites_fractional": [["Ga", 0.9859, 0.936, 0.452], ["In", 0.2519, 0.22, 0.4391], ["Ga", 0.0072, 0.4934, 0.4193], ["In", 0.28, 0.7695, 0.4345], ["Ga", 0.505, 0.9974, 0.4212], ["In", 0.7286, 0.2278, 0.4333], ["Ga", 0.5326, 0.5133, 0.4393], ["In", 0.7596, 0.7585, 0.4396], ["As", 0.1368, 0.3626, 0.3908], ["As", 0.3825, 0.1265, 0.3862], ["As", 0.1188, 0.8776, 0.396], ["As", 0.4056, 0.6303, 0.3948], ["As", 0.6144, 0.3747, 0.3925], ["As", 0.8984, 0.1228, 0.3999], ["As", 0.6281, 0.8666, 0.3884], ["As", 0.8863, 0.6332, 0.3911], ["Ga", 0.9944, 0.2455, 0.3503], ["In", 0.2421, 0.9957, 0.3476], ["Ga", 0.0074, 0.7572, 0.3491], ["In", 0.2634, 0.5094, 0.3502], ["Ga", 0.5026, 0.256, 0.3469], ["In", 0.7643, 0.0091, 0.3515], ["Ga", 0.5032, 0.7515, 0.3475], ["In", 0.75, 0.4999, 0.3489], ["As", 0.1151, 0.125, 0.3059], ["As", 0.385, 0.375, 0.3059], ["As", 0.1151, 0.625, 0.3059], ["As", 0.385, 0.875, 0.3059], ["As", 0.6151, 0.125, 0.3059], ["As", 0.885, 0.375, 0.3059], ["As", 0.6151, 0.625, 0.3059], ["As", 0.885, 0.875, 0.3059], ["Ga", 0.0, 0.0, 0.2622], ["In", 0.25, 0.25, 0.2622], ["Ga", 0.0, 0.5, 0.2622], ["In", 0.25, 0.75, 0.2622], ["Ga", 0.5, 0.0, 0.2622], ["In", 0.75, 0.25, 0.2622], ["Ga", 0.5, 0.5, 0.2622], ["In", 0.75, 0.75, 0.2622], ["As", 0.1151, 0.375, 0.2185], ["As", 0.385, 0.125, 0.2185], ["As", 0.1151, 0.875, 0.2185], ["As", 0.385, 0.625, 0.2185], ["As", 0.6151, 0.375, 0.2185], ["As", 0.885, 0.125, 0.2185], ["As", 0.6151, 0.875, 0.2185], ["As", 0.885, 0.625, 0.2185], ["Ga", 0.0, 0.25, 0.1748], ["In", 0.25, 0.0, 0.1748], ["Ga", 0.0, 0.75, 0.1748], ["In", 0.25, 0.5, 0.1748], ["Ga", 0.5, 0.25, 0.1748], ["In", 0.75, 0.0, 0.1748], ["Ga", 0.5, 0.75, 0.1748], ["In", 0.75, 0.5, 0.1748], ["As", 0.1151, 0.125, 0.1311], ["As", 0.385, 0.375, 0.1311], ["As", 0.1151, 0.625, 0.1311], ["As", 0.385, 0.875, 0.1311], ["As", 0.6151, 0.125, 0.1311], ["As", 0.885, 0.375, 0.1311], ["As", 0.6151, 0.625, 0.1311], ["As", 0.885, 0.875, 0.1311], ["Ga", 0.9961, 0.0034, 0.0895], ["In", 0.2423, 0.2593, 0.0862], ["Ga", 0.0017, 0.5019, 0.0878], ["In", 0.255, 0.7513, 0.0824], ["Ga", 0.4941, 0.0078, 0.0853], ["In", 0.7389, 0.2615, 0.0843], ["Ga", 0.4953, 0.5063, 0.0898], ["In", 0.7391, 0.7585, 0.0869], ["As", 0.1312, 0.4011, 0.0412], ["As", 0.3874, 0.1494, 0.041], ["As", 0.1172, 0.8974, 0.0458], ["As", 0.3888, 0.6103, 0.0416], ["As", 0.624, 0.4162, 0.045], ["As", 0.874, 0.1179, 0.0467], ["As", 0.6027, 0.8776, 0.0401], ["As", 0.8791, 0.6291, 0.049], ["Ga", 0.9742, 0.2845, 0.0234], ["In", 0.2546, 0.0196, 0.9987], ["Ga", 0.9718, 0.7852, 0.0125], ["In", 0.2755, 0.5306, 0.969], ["Ga", 0.5032, 0.3029, 0.0033], ["In", 0.7557, 0.9828, 0.9975], ["Ga", 0.5333, 0.7059, 0.9993], ["In", 0.7915, 0.5041, 0.9917], ["Si", 0.9041, 0.0369, 0.6208], ["O", 0.3515, 0.1052, 0.8708], ["O", 0.4216, 0.8926, 0.4541], ["O", 0.2086, 0.6818, 0.4794], ["O", 0.0339, 0.5662, 0.8292], ["O", 0.1644, 0.5981, 0.769], ["Si", 0.5558, 0.6545, 0.8542], ["O", 0.5344, 0.2326, 0.9109], ["Si", 0.0314, 0.2401, 0.8675], ["O", 0.8521, 0.1528, 0.6389], ["O", 0.6723, 0.079, 0.6744], ["O", 0.005, 0.988, 0.6482], ["O", 0.459, 0.9285, 0.9326], ["O", 0.0079, 0.3913, 0.6337], ["O", 0.4125, 0.2578, 0.4877], ["O", 0.0408, 0.831, 0.9172], ["O", 0.1444, 0.744, 0.858], ["O", 0.9648, 0.3275, 0.8965], ["O", 0.3743, 0.6236, 0.7423], ["O", 0.5337, 0.7558, 0.8223], ["O", 0.1959, 0.3138, 0.6705], ["O", 0.2166, 0.5378, 0.8754], ["O", 0.3116, 0.8827, 0.5985], ["Si", 0.4802, 0.3613, 0.9129], ["Si", 0.4474, 0.9138, 0.5018], ["Si", 0.1591, 0.8398, 0.8924], ["O", 0.5866, 0.4393, 0.8981], ["Si", 0.0052, 0.822, 0.7428], ["O", 0.1556, 0.802, 0.6415], ["Si", 0.9658, 0.5095, 0.5122], ["Si", 0.2967, 0.6137, 0.7824], ["Si", 0.3882, 0.9292, 0.7208], ["O", 0.8109, 0.9416, 0.6135], ["O", 0.604, 0.9116, 0.6437], ["Si", 0.6971, 0.8493, 0.5335], ["O", 0.5667, 0.0053, 0.873], ["O", 0.0234, 0.6097, 0.9042], ["Si", 0.2494, 0.8799, 0.5561], ["O", 0.7911, 0.9489, 0.5277], ["O", 0.8636, 0.0227, 0.7892], ["O", 0.7638, 0.7528, 0.6496], ["O", 0.6587, 0.5837, 0.4647], ["O", 0.9361, 0.1503, 0.8504], ["O", 0.3344, 0.5076, 0.8108], ["O", 0.5856, 0.3404, 0.8278], ["Si", 0.9747, 0.7143, 0.9308], ["O", 0.8129, 0.1733, 0.5315], ["Si", 0.0323, 0.6093, 0.7841], ["Si", 0.5041, 0.1526, 0.4952], ["Si", 0.5867, 0.4445, 0.5697], ["Si", 0.9922, 0.4951, 0.665], ["O", 0.1772, 0.0912, 0.4691], ["Si", 0.7837, 0.1515, 0.6815], ["O", 0.4217, 0.5437, 0.6666], ["O", 0.8684, 0.5015, 0.6843], ["O", 0.0838, 0.177, 0.6291], ["Si", 0.5841, 0.9603, 0.9178], ["O", 0.2559, 0.3861, 0.518], ["Si", 0.6494, 0.4344, 0.8545], ["O", 0.5119, 0.1354, 0.8136], ["O", 0.1179, 0.2148, 0.5305], ["O", 0.829, 0.5272, 0.5188], ["O", 0.0148, 0.6819, 0.9748], ["O", 0.2713, 0.8055, 0.9178], ["O", 0.5697, 0.4686, 0.6156], ["O", 0.1096, 0.1044, 0.7063], ["O", 0.0458, 0.8341, 0.4857], ["O", 0.7621, 0.2511, 0.9171], ["O", 0.8629, 0.3458, 0.9976], ["O", 0.7818, 0.6645, 0.7251], ["O", 0.7092, 0.3163, 0.4848], ["O", 0.7337, 0.4487, 0.7434], ["Si", 0.4248, 0.8196, 0.8023], ["Si", 0.7058, 0.728, 0.9294], ["Si", 0.3735, 0.828, 0.9491], ["O", 0.0886, 0.301, 0.8284], ["O", 0.7814, 0.4045, 0.8611], ["Si", 0.3322, 0.563, 0.7019], ["Si", 0.1601, 0.0391, 0.7455], ["O", 0.0339, 0.6124, 0.6441], ["O", 0.4253, 0.0482, 0.5082], ["Si", 0.8331, 0.3675, 0.9049], ["O", 0.3787, 0.3915, 0.8815], ["Si", 0.11, 0.7323, 0.5076], ["O", 0.9855, 0.0496, 0.5016], ["Si", 0.6169, 0.9588, 0.694], ["Si", 0.6483, 0.2027, 0.9371], ["O", 0.6064, 0.2635, 0.7552], ["O", 0.3389, 0.8554, 0.6824], ["O", 0.5788, 0.8838, 0.5111], ["Si", 0.7054, 0.2581, 0.5279], ["Si", 0.8207, 0.993, 0.7445], ["Si", 0.7113, 0.5931, 0.5102], ["O", 0.6256, 0.5538, 0.8322], ["O", 0.2308, 0.6316, 0.6812], ["O", 0.4267, 0.4751, 0.4761], ["O", 0.6701, 0.6639, 0.9711], ["O", 0.5916, 0.1784, 0.5301], ["O", 0.6762, 0.8093, 0.5778], ["Si", 0.1476, 0.3427, 0.5452], ["O", 0.6731, 0.863, 0.9311], ["O", 0.2515, 0.0672, 0.9414], ["Si", 0.5505, 0.5001, 0.6627], ["Si", 0.1178, 0.3083, 0.6314], ["O", 0.9962, 0.7413, 0.7812], ["Si", 0.1072, 0.0736, 0.66], ["O", 0.8856, 0.8774, 0.7316], ["O", 0.2948, 0.4405, 0.7194], ["Si", 0.2317, 0.08, 0.895], ["O", 0.4892, 0.0034, 0.7037], ["Si", 0.831, 0.5373, 0.7297], ["Si", 0.6985, 0.7131, 0.6905], ["Si", 0.4571, 0.0494, 0.8464], ["Si", 0.866, 0.1481, 0.8089], ["O", 0.3184, 0.7319, 0.8056], ["Si", 0.175, 0.3821, 0.712], ["O", 0.0775, 0.4722, 0.7014], ["O", 0.1588, 0.779, 0.5499], ["O", 0.758, 0.2796, 0.6949], ["O", 0.1354, 0.1206, 0.7828], ["O", 0.4337, 0.8479, 0.7557], ["O", 0.9373, 0.2314, 0.7787], ["O", 0.7397, 0.7341, 0.5079], ["Si", 0.0738, 0.2449, 0.7849], ["Si", 0.6658, 0.3444, 0.7223], ["Si", 0.1048, 0.6138, 0.8665], ["O", 0.3528, 0.8471, 0.5255], ["O", 0.4383, 0.3807, 0.9587], ["Si", 0.8786, 0.0537, 0.5351], ["O", 0.188, 0.9991, 0.5419], ["O", 0.6344, 0.6906, 0.8908], ["O", 0.1778, 0.9652, 0.8748], ["O", 0.6215, 0.5585, 0.544], ["Si", 0.2634, 0.8868, 0.6441], ["O", 0.0994, 0.9182, 0.7505], ["O", 0.9787, 0.4552, 0.4686], ["O", 0.6555, 0.0624, 0.9409], ["O", 0.6236, 0.8158, 0.706], ["O", 0.9499, 0.0555, 0.5752], ["O", 0.3299, 0.8639, 0.9921], ["O", 0.4688, 0.3972, 0.5491], ["O", 0.8393, 0.9115, 0.4422], ["O", 0.4336, 0.608, 0.8701], ["O", 0.5727, 0.1146, 0.4544], ["O", 0.035, 0.421, 0.5402], ["O", 0.1373, 0.1793, 0.8887], ["Si", 0.1166, 0.6977, 0.6691], ["O", 0.1861, 0.3413, 0.5909], ["O", 0.6296, 0.6025, 0.6752], ["O", 0.6308, 0.238, 0.9822], ["Si", 0.3424, 0.5095, 0.8592], ["O", 0.1342, 0.3166, 0.7506], ["O", 0.5711, 0.3925, 0.6913], ["Si", 0.3925, 0.386, 0.5097], ["O", 0.0454, 0.7423, 0.7064], ["O", 0.2268, 0.0181, 0.6484], ["O", 0.4476, 0.7133, 0.9536], ["Si", 0.1226, 0.0873, 0.5131], ["O", 0.8396, 0.7186, 0.9213], ["O", 0.8658, 0.0912, 0.7139], ["O", 0.8129, 0.4738, 0.933], ["O", 0.4045, 0.9381, 0.825], ["O", 0.7356, 0.1856, 0.8132], ["Si", 0.7097, 0.8541, 0.6231], ["O", 0.0188, 0.6334, 0.5175], ["O", 0.8775, 0.8734, 0.9836], ["O", 0.938, 0.5364, 0.7599], ["O", 0.6871, 0.9836, 0.7388], ["O", 0.2925, 0.0148, 0.7383], ["Si", 0.609, 0.2276, 0.802], ["O", 0.6875, 0.3517, 0.5623]]}, "structure_after_r2scan": {"lattice_angstrom": [[11.782, 0.0, 0.0], [0.0, 11.782, 0.0], [0.0, 0.0, 33.697]], "sites_fractional": [["Ga", 0.9853, 0.9093, 0.4552], ["In", 0.2483, 0.208, 0.4406], ["Ga", 0.0067, 0.482, 0.4205], ["In", 0.2805, 0.7613, 0.4331], ["Ga", 0.5042, 0.9892, 0.4213], ["In", 0.7295, 0.2215, 0.4342], ["Ga", 0.5287, 0.5, 0.4413], ["In", 0.7589, 0.7498, 0.4405], ["As", 0.1377, 0.3542, 0.3914], ["As", 0.3826, 0.1224, 0.3875], ["As", 0.1164, 0.8713, 0.3974], ["As", 0.4088, 0.6233, 0.3951], ["As", 0.6122, 0.3671, 0.3932], ["As", 0.8993, 0.1194, 0.4002], ["As", 0.6295, 0.8609, 0.3887], ["As", 0.8876, 0.6259, 0.3926], ["Ga", 0.9905, 0.2425, 0.3502], ["In", 0.2402, 0.9941, 0.3488], ["Ga", 0.0046, 0.7531, 0.3496], ["In", 0.2616, 0.5061, 0.3512], ["Ga", 0.5002, 0.2527, 0.3471], ["In", 0.7631, 0.0085, 0.3519], ["Ga", 0.5021, 0.749, 0.3476], ["In", 0.7471, 0.4963, 0.35], ["As", 0.1151, 0.125, 0.3059], ["As", 0.385, 0.375, 0.3059], ["As", 0.1151, 0.625, 0.3059], ["As", 0.385, 0.875, 0.3059], ["As", 0.6151, 0.125, 0.3059], ["As", 0.885, 0.375, 0.3059], ["As", 0.6151, 0.625, 0.3059], ["As", 0.885, 0.875, 0.3059], ["Ga", 0.0, 0.0, 0.2622], ["In", 0.25, 0.25, 0.2622], ["Ga", 0.0, 0.5, 0.2622], ["In", 0.25, 0.75, 0.2622], ["Ga", 0.5, 0.0, 0.2622], ["In", 0.75, 0.25, 0.2622], ["Ga", 0.5, 0.5, 0.2622], ["In", 0.75, 0.75, 0.2622], ["As", 0.1151, 0.375, 0.2185], ["As", 0.385, 0.125, 0.2185], ["As", 0.1151, 0.875, 0.2185], ["As", 0.385, 0.625, 0.2185], ["As", 0.6151, 0.375, 0.2185], ["As", 0.885, 0.125, 0.2185], ["As", 0.6151, 0.875, 0.2185], ["As", 0.885, 0.625, 0.2185], ["Ga", 0.0, 0.25, 0.1748], ["In", 0.25, 0.0, 0.1748], ["Ga", 0.0, 0.75, 0.1748], ["In", 0.25, 0.5, 0.1748], ["Ga", 0.5, 0.25, 0.1748], ["In", 0.75, 0.0, 0.1748], ["Ga", 0.5, 0.75, 0.1748], ["In", 0.75, 0.5, 0.1748], ["As", 0.1151, 0.125, 0.1311], ["As", 0.385, 0.375, 0.1311], ["As", 0.1151, 0.625, 0.1311], ["As", 0.385, 0.875, 0.1311], ["As", 0.6151, 0.125, 0.1311], ["As", 0.885, 0.375, 0.1311], ["As", 0.6151, 0.625, 0.1311], ["As", 0.885, 0.875, 0.1311], ["Ga", 0.9971, 0.001, 0.0879], ["In", 0.2442, 0.2583, 0.0854], ["Ga", 0.9979, 0.5031, 0.0857], ["In", 0.2404, 0.7598, 0.0872], ["Ga", 0.4951, 0.0078, 0.0872], ["In", 0.7505, 0.2643, 0.0797], ["Ga", 0.4949, 0.5047, 0.0924], ["In", 0.7385, 0.7591, 0.0875], ["As", 0.1366, 0.3995, 0.0364], ["As", 0.3803, 0.1337, 0.0414], ["As", 0.1132, 0.8884, 0.0432], ["As", 0.3842, 0.6244, 0.0504], ["As", 0.6066, 0.4073, 0.0456], ["As", 0.8727, 0.1056, 0.0428], ["As", 0.5983, 0.8765, 0.0418], ["As", 0.8707, 0.6271, 0.0483], ["Ga", 0.9783, 0.2735, 0.0233], ["In", 0.2612, 0.9941, 0.9977], ["Ga", 0.969, 0.7717, 0.0108], ["In", 0.3207, 0.5101, 0.9884], ["Ga", 0.4948, 0.28, 0.0074], ["In", 0.7494, 0.9649, 0.9954], ["Ga", 0.5096, 0.7177, 0.0024], ["In", 0.7734, 0.4856, 0.998], ["Si", 0.8932, 0.0124, 0.6216], ["O", 0.3349, 0.0825, 0.8685], ["O", 0.4194, 0.883, 0.4536], ["O", 0.2045, 0.6663, 0.475], ["O", 0.0217, 0.5372, 0.8292], ["O", 0.152, 0.5727, 0.7695], ["Si", 0.5408, 0.6353, 0.8561], ["O", 0.5056, 0.2169, 0.9165], ["Si", 0.0174, 0.2032, 0.8688], ["O", 0.8444, 0.1283, 0.6409], ["O", 0.6621, 0.0527, 0.6748], ["O", 0.9934, 0.9607, 0.6489], ["O", 0.4576, 0.8586, 0.9262], ["O", 0.9964, 0.3569, 0.635], ["O", 0.4118, 0.2393, 0.4898], ["O", 0.0136, 0.8066, 0.9137], ["O", 0.1309, 0.7155, 0.8585], ["O", 0.9491, 0.2868, 0.899], ["O", 0.3631, 0.5943, 0.7428], ["O", 0.5198, 0.7329, 0.8232], ["O", 0.1844, 0.2837, 0.6719], ["O", 0.2014, 0.5148, 0.8788], ["O", 0.3054, 0.8488, 0.5984], ["Si", 0.4627, 0.3483, 0.9157], ["Si", 0.4486, 0.8969, 0.5011], ["Si", 0.1369, 0.8128, 0.8922], ["O", 0.5743, 0.4203, 0.9031], ["Si", 0.9899, 0.793, 0.7422], ["O", 0.1446, 0.7702, 0.6415], ["Si", 0.9637, 0.4778, 0.5115], ["Si", 0.2838, 0.5899, 0.7823], ["Si", 0.3773, 0.8982, 0.7195], ["O", 0.7983, 0.919, 0.6153], ["O", 0.5907, 0.8855, 0.6439], ["Si", 0.6952, 0.83, 0.5329], ["O", 0.5471, 0.9885, 0.8735], ["O", 0.0027, 0.5833, 0.9038], ["Si", 0.2511, 0.8499, 0.5546], ["O", 0.7893, 0.9295, 0.5283], ["O", 0.8452, 0.9933, 0.7902], ["O", 0.7501, 0.7265, 0.6482], ["O", 0.6565, 0.5661, 0.4662], ["O", 0.922, 0.1151, 0.8512], ["O", 0.3194, 0.487, 0.8128], ["O", 0.5781, 0.3169, 0.8329], ["Si", 0.9584, 0.6882, 0.9309], ["O", 0.8147, 0.1547, 0.5298], ["Si", 0.0196, 0.582, 0.7839], ["Si", 0.5042, 0.1353, 0.4968], ["Si", 0.5869, 0.4239, 0.57], ["Si", 0.9808, 0.4622, 0.6654], ["O", 0.1814, 0.0724, 0.4702], ["Si", 0.7732, 0.1249, 0.6827], ["O", 0.4089, 0.5131, 0.667], ["O", 0.8564, 0.4705, 0.6843], ["O", 0.0806, 0.147, 0.6284], ["Si", 0.5692, 0.933, 0.916], ["O", 0.2533, 0.3644, 0.5202], ["Si", 0.6381, 0.4135, 0.8593], ["O", 0.4995, 0.1178, 0.8141], ["O", 0.1236, 0.1856, 0.5341], ["O", 0.8308, 0.5097, 0.5197], ["O", 0.0133, 0.6665, 0.9738], ["O", 0.2394, 0.7783, 0.9232], ["O", 0.5653, 0.4467, 0.6161], ["O", 0.1008, 0.0758, 0.7057], ["O", 0.0205, 0.7936, 0.4877], ["O", 0.7393, 0.2141, 0.9172], ["O", 0.8577, 0.3614, 0.0323], ["O", 0.7739, 0.6389, 0.7236], ["O", 0.7057, 0.3038, 0.4866], ["O", 0.722, 0.4256, 0.7443], ["Si", 0.413, 0.7953, 0.8011], ["Si", 0.6895, 0.717, 0.9309], ["Si", 0.3557, 0.7855, 0.9473], ["O", 0.0782, 0.2638, 0.8305], ["O", 0.7694, 0.3875, 0.8689], ["Si", 0.3201, 0.5332, 0.7024], ["Si", 0.1482, 0.0081, 0.7446], ["O", 0.0231, 0.5793, 0.6447], ["O", 0.4278, 0.0295, 0.5108], ["Si", 0.8201, 0.3287, 0.9092], ["O", 0.3641, 0.375, 0.8839], ["Si", 0.1069, 0.7022, 0.5059], ["O", 0.9891, 0.024, 0.5034], ["Si", 0.6051, 0.9327, 0.6937], ["Si", 0.6228, 0.1783, 0.9389], ["O", 0.5931, 0.2477, 0.7578], ["O", 0.3295, 0.8221, 0.6818], ["O", 0.5808, 0.8644, 0.5084], ["Si", 0.7059, 0.2399, 0.5287], ["Si", 0.8051, 0.9643, 0.745], ["Si", 0.7123, 0.5738, 0.5109], ["O", 0.6152, 0.533, 0.8372], ["O", 0.2173, 0.6021, 0.6829], ["O", 0.4205, 0.4575, 0.4768], ["O", 0.6393, 0.6728, 0.9735], ["O", 0.593, 0.1598, 0.5314], ["O", 0.6654, 0.7912, 0.5768], ["Si", 0.145, 0.3167, 0.5464], ["O", 0.6796, 0.856, 0.9272], ["O", 0.2579, 0.0367, 0.9401], ["Si", 0.5396, 0.4748, 0.6626], ["Si", 0.1098, 0.2792, 0.6318], ["O", 0.9829, 0.7139, 0.7814], ["Si", 0.099, 0.0433, 0.6593], ["O", 0.8693, 0.8485, 0.7324], ["O", 0.2818, 0.4122, 0.7209], ["Si", 0.2217, 0.0515, 0.8947], ["O", 0.4764, 0.9759, 0.7031], ["Si", 0.8201, 0.5112, 0.729], ["Si", 0.6881, 0.6878, 0.6897], ["Si", 0.4415, 0.0282, 0.8443], ["Si", 0.8527, 0.1183, 0.8093], ["O", 0.3054, 0.7093, 0.8052], ["Si", 0.1628, 0.3518, 0.7131], ["O", 0.0635, 0.44, 0.7027], ["O", 0.1611, 0.7499, 0.5473], ["O", 0.7463, 0.2511, 0.6979], ["O", 0.1254, 0.0884, 0.7827], ["O", 0.4262, 0.8184, 0.7545], ["O", 0.9274, 0.2008, 0.7802], ["O", 0.7417, 0.7149, 0.509], ["Si", 0.0642, 0.2123, 0.7859], ["Si", 0.6543, 0.3216, 0.7232], ["Si", 0.0884, 0.5861, 0.867], ["O", 0.359, 0.8237, 0.5254], ["O", 0.4204, 0.3745, 0.9624], ["Si", 0.8774, 0.0337, 0.535], ["O", 0.1894, 0.9693, 0.5412], ["O", 0.6126, 0.6782, 0.8939], ["O", 0.1666, 0.9362, 0.8757], ["O", 0.6243, 0.5384, 0.5454], ["Si", 0.2539, 0.8531, 0.6432], ["O", 0.0835, 0.8895, 0.75], ["O", 0.9673, 0.4263, 0.4671], ["O", 0.6109, 0.0396, 0.9451], ["O", 0.6166, 0.7913, 0.7063], ["O", 0.9407, 0.0337, 0.5767], ["O", 0.3503, 0.8413, 0.9912], ["O", 0.4687, 0.3788, 0.5495], ["O", 0.8379, 0.9032, 0.4443], ["O", 0.4183, 0.589, 0.8723], ["O", 0.5717, 0.1012, 0.4556], ["O", 0.0259, 0.3828, 0.5391], ["O", 0.1205, 0.1451, 0.8928], ["Si", 0.1038, 0.6668, 0.6691], ["O", 0.179, 0.3205, 0.5927], ["O", 0.6136, 0.5791, 0.6769], ["O", 0.6222, 0.2252, 0.9834], ["Si", 0.3261, 0.4915, 0.8608], ["O", 0.1246, 0.2886, 0.7528], ["O", 0.5614, 0.3677, 0.6915], ["Si", 0.39, 0.3673, 0.5106], ["O", 0.0306, 0.7128, 0.706], ["O", 0.2169, 0.9837, 0.6485], ["O", 0.4033, 0.6578, 0.9585], ["Si", 0.1264, 0.0627, 0.5138], ["O", 0.8203, 0.6802, 0.9277], ["O", 0.8534, 0.0632, 0.7155], ["O", 0.8182, 0.4126, 0.9462], ["O", 0.3931, 0.9156, 0.8231], ["O", 0.7248, 0.1639, 0.8147], ["Si", 0.6967, 0.8305, 0.6225], ["O", 0.0362, 0.5905, 0.5177], ["O", 0.8742, 0.8597, 0.9824], ["O", 0.9254, 0.5091, 0.7601], ["O", 0.6714, 0.9593, 0.7395], ["O", 0.28, 0.9792, 0.7384], ["Si", 0.5989, 0.2088, 0.8038], ["O", 0.6885, 0.3309, 0.5643]]}, "definitions": "The barrier for holes is the channel's valence edge less the insulator's, and that for electrons is the insulator's conduction edge less the channel's. By our own rule, the glass's valence edge passes over one filled level for every 20 anions, which in oxides usually puts it 0.2 to 0.7 eV under the highest, and with nitrogen can put it further. Its conduction edge passes over up to as many empty levels that are spread over fewer than ten atoms.", "run_times": ["r²SCAN and HSE06 on the channel's crystal in our DFT code (8 atoms): 279 s on 16 vCPUs (AMD EPYC).", "melt, quench and vibrations of the glass with PET-MAD, 6 runs (117 atoms): 2,438 to 2,602 s each on 4 vCPUs (AMD EPYC).", "r²SCAN relaxation of the glass in our DFT code, 6 runs (117 atoms): 114 to 294 s each on 16 vCPUs (AMD EPYC, Intel Xeon).", "levels of the glass in our DFT code, once with HSE06 and twice with dielectric-dependent PBE0, 6 runs (117 atoms): 205 to 374 s each on 16 vCPUs (AMD EPYC, Intel Xeon).", "melt and quench of the insulator on the channel with PET-MAD, 10 runs (259 atoms): 742 to 1,656 s each on 16 vCPUs (AMD EPYC, Intel Xeon).", "r²SCAN relaxation of the stack in our DFT code, 10 runs (259 atoms): 201 to 949 s each on 16 vCPUs (AMD EPYC)."]}